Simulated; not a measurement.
{"formula": "LaAgSn", "space_group": "P6_3mc", "property": "orbital make-up of the electronic states", "method": {"name": "r²SCAN, with Löwdin's projections of the states", "program": "our DFT code", "known_error": "In our tests on 61 crystals, our DFT code and VASP agreed within 0.05 eV on a centre and 1 point on a share nine times in ten, but another choice of orbitals often changes a share by 10 to 60% of itself, and typically moves a centre by 0.1 eV, or by 0.3 for an early metal's d and 0.7 for a metal's p."}, "notes": ["Our DFT code projects the states on free atoms' orbitals, made orthogonal by Löwdin's method, and our own script averages over energy, so counts and shares are approximate.", "A shell's centre is the mean energy of the middle 80% of its filled states, over all its element's atoms, and its marks are the means around their 10% and 90% points. Its count includes its share of the bonds, so a formally empty shell has one too.", "Energies are from the Fermi level, and states are counted down to −12 eV, or −17 for La 5d, Sn 5s and Sn 5p. A shell may have gaps between its marks, so its centre is a mean and needn't be a level. Weight in a distant band can pull a mark far out, and the centre too.", "Densities of states are of both spins, and are converged to about 5%, except beside narrow peaks and in dips. Those at the Fermi level are averaged over about 0.1 eV, so beside a steep edge they take in its tail.", "The rest of the states lies in shells that aren't named, such as most elements' outer s, or in no orbital, as between the atoms. Most metals' empty p shells aren't projected on, so their neighbours' counts and shares take in part of that weight.", "The d shell of La is wide enough to take in part of the neighbours' states, so its weight in the filled states and at the Fermi level can be too high.", "The f shell of La is empty in the free atom, so its count is mixed in from other states, and its weight in the filled states and at the Fermi level depends much on the projection.", "These states are calculated without spin–orbit coupling, which would split Sn 5p."], "caution": "The crystal's structure or ground state is in some doubt; see the notes after the results.", "structure": {"cell": {"a": 4.82, "c": 7.992}, "sites": [["La", "2a", 0, 0, 0], ["Ag", "2b", "1/3", "2/3", 0.209], ["Sn", "2b", "1/3", "2/3", 0.78]], "relaxed_in": "r²SCAN", "starting_structure": "a calculated one from the Open Quantum Materials Database"}, "values": {"filled_shells": {"La 5d": {"electrons_per_atom": 2.1, "centre_eV": -2.43, "lower_mark_eV": -6.7, "upper_mark_eV": -0.9}, "La 4f": {"electrons_per_atom": 0.2, "centre_eV": -1.81, "lower_mark_eV": -5.3, "upper_mark_eV": -0.7}, "Ag 4d": {"electrons_per_atom": 9.7, "centre_eV": -5.28, "lower_mark_eV": -5.6, "upper_mark_eV": -4.7}, "Sn 5s": {"electrons_per_atom": 1.4, "centre_eV": -7.63, "lower_mark_eV": -8.3, "upper_mark_eV": -4.0}, "Sn 5p": {"electrons_per_atom": 3.2, "centre_eV": -2.1, "lower_mark_eV": -4.9, "upper_mark_eV": -1.0}}, "states_at_the_fermi_level_per_eV_per_atom": 0.082, "mean_states_per_eV_per_atom_in_ranges_from_the_fermi_level": {"−1.5 to 0 eV": 0.55, "−0.3 to 0 eV": 0.041, "0 to 0.3 eV": 0.35, "0 to 1.5 eV": 0.82}, "shares_at_the_fermi_level_percent": {"La 5d": 65, "Sn 5p": 17, "Ag 4d": 5, "La 4f": 4, "the rest": 8}, "states_at_the_fermi_level_per_eV_per_atom_of_its_element": {"La 5d": 0.16, "La 4f": 0.011, "Ag 4d": 0.013, "Sn 5s": 0.001, "Sn 5p": 0.043}}, "ground_state": {"method": "r²SCAN", "program": "our DFT code", "energy_above_hull_meV_per_atom": 0, "magnetic_order": "none"}, "notes_on_the_results": {"notes": ["Within 1.5 eV of the Fermi level the density of states, per eV and atom and averaged over about 0.1 eV, is highest (2.58) at the upper end of that range. Within 1.5 eV of the Fermi level it is lowest (0.037) at −0.15 eV.", "The remaining notes are on the crystal's structure and ground state.", "Learned potentials relaxed some other structures of this formula and put them higher, and DFT didn't calculate them, so one may still be lower."]}, "run_times": {"this_property": ["Our DFT code, r²SCAN single point with density of states (6 atoms, 405 k-points, 2,304-point k-mesh for the density of states): 59 s on 4 vCPUs (AMD EPYC)."]}}